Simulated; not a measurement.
{"formula": "La2Pd2In", "space_group": "P4/mbm", "property": "surface energy and work function", "of": {"face": "(1 0 0)", "termination": "half a plane of In, with Pd at 1.01 Å beneath it as cut"}, "method": {"name": "r²SCAN on a slab", "program": "dft", "known_error": "In our r²SCAN tests, work functions were 0.2 eV too low on average and up to 0.7 (37 faces of 16 crystals), and five elements' mean surface energies within 21% of measurement; compounds' are untested."}, "notes": ["The surface stress is rough: in our test on one face of a metal, it went from 0.8 to 1.9 N/m with the mesh and the thickness.", "The cut leaves half of one plane on each side, and a face that ends in a whole plane can have very different values.", "The slab is bare and stoichiometric. A learned potential (PET-OMat) chose its cut and starting positions, from which r²SCAN relaxed it. A reconstruction may have been missed, and no other thickness was tried."], "caution": "The crystal's structure or ground state is in some doubt; see the notes after the results.", "values": {"surface_energy_J_per_m2": 1.07, "work_function_eV": 3.57, "tensile_surface_stress_averaged_over_directions_N_per_m": 0.4, "outer_atoms_move_out_from_slab_middle_A": {"In": -0.31}}, "structure": {"cell": {"a": 7.924, "c": 3.959}, "sites": [["La", "4g", 0.1768, 0.6768, 0], ["Pd", "4h", 0.3725, 0.8725, 0.5], ["In", "2b", 0, 0, 0.5]], "relaxed_in": "r²SCAN", "starting_structure": "a calculated one from the Materials Project", "slab": {"atoms": 40, "thickness_A": 15.8, "surface_cell": {"a": 3.96, "b": 15.85, "gamma": 90.0}}}, "ground_state": {"method": "r²SCAN", "program": "dft", "energy_above_hull_meV_per_atom": 0, "magnetic_order": "none"}, "notes_on_the_results": {"notes": ["The cut breaks 12.8 La–In (3.53 Å), 12.8 La–Pd (3.14 Å), 6.4 Pd–In (3.12 Å), 3.2 La–La (3.96 Å) and 3.2 Pd–Pd (2.86 Å) bonds per nm², for the two new faces together.", "Another cut of this face gives 1.09 J/m², as the mean of its two sides.", "The remaining notes are on the crystal's structure and ground state.", "Learned potentials relaxed some other structures of this formula and put them higher, and DFT didn't calculate them, so one may still be lower."]}, "run_times": {"this_property": ["The learned potential PET-OMat, first guess at the structure, which DFT may not use (10 atoms): 12 s on 4 vCPUs (AMD EPYC).", "The learned potential PET-OMat, screening and relaxations of candidate slabs, 3 runs (at most 112 atoms): from 41 s (1 face) to 2.8 min (10 faces) on 16 vCPUs (AMD EPYC), summing to 4.8 min.", "r²SCAN relaxation in a fixed cell, 5 runs (cell with vacuum): from 67 s (30 atoms, 40 k-points, 4 steps) to 2.6 min (60 atoms, 20 k-points, 5 steps) on 16 vCPUs (AMD EPYC), summing to 7.4 min.", "r²SCAN single point, 10 runs: from 21 s (10 atoms, 882 k-points) to 2.0 min (60 atoms, 35 k-points, cell with vacuum) on 16 vCPUs (AMD EPYC), summing to 8.2 min.", "Together these used 5.5 vCPU-hours.", "These runs were for 5 cuts of its faces together."]}}